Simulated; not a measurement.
{"formula": "SrBi2OsO8", "space_group": "Cmmm", "property": "spin–orbit splittings at the band edges", "method": {"name": "r²SCAN with spin–orbit coupling", "program": "dft", "known_error": "In our tests on 11 semiconductors with no atom heavier than tellurium, r²SCAN's split-off energies were typically 5% under the measured ones (in Carrier and Wei, arXiv:cond-mat/0403409), while its gaps are usually too narrow, and its spin splittings have had only one test against measurement (Sakano et al., arXiv:1205.3005)."}, "notes": ["The bands, and so the gap, were made self-consistent with spin–orbit coupling, with no atom moved.", "The crystal has an inversion, which with time reversal keeps every level twofold, so no band's spins are split.", "Coordinates of k are in the reciprocal axes of the conventional cell."], "caution": "The crystal's structure or ground state is in some doubt; see the notes after the results.", "values": {"r²SCAN_gap_without_the_coupling_eV": 0.1, "r²SCAN_gap_with_the_coupling_eV": 0.11, "valence_top_at": "zone-boundary point k = (0.5, 0.5, 0.5)", "conduction_bottom_at": "zone-boundary point k = (0, 1, 0.5)", "valence_spin_splitting_meV": 0, "valence_spin_splitting_coefficient_α_eV_Å": 0, "conduction_spin_splitting_meV": 0, "conduction_spin_splitting_coefficient_α_eV_Å": 0}, "structure": {"cell": {"a": 7.202, "b": 7.597, "c": 6.891}, "sites": [["Sr", "2a", 0, 0, 0], ["Bi", "4l", 0, 0.5, 0.2464], ["Os", "2d", 0, 0, 0.5], ["O", "4i", 0, 0.3248, 0], ["O", "4j", 0, 0.2379, 0.5], ["O", "8o", 0.1815, 0, 0.3031]], "relaxed_in": "r²SCAN", "starting_structure": "a calculated one from the Alexandria database"}, "ground_state": {"method": "r²SCAN", "program": "dft", "energy_above_hull_meV_per_atom": 83, "magnetic_order": "none"}, "notes_on_the_results": {"notes": ["Without the coupling, neither edge is a threefold level that lies clear of the other bands, so no split-off energy is given.", "The remaining notes are on the crystal's structure and ground state.", "In r²SCAN, a gap as narrow as this crystal's is often half the real one, or less."]}, "run_times": {"this_property": ["r²SCAN+SOC single point with band energies (12 atoms, 96 k-points, with a search for the band edges over many further k-points): 12 s on 16 vCPUs (Intel Xeon)."]}}